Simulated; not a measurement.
{"formula": "Gd3BiO3", "space_group": "C2/m", "property": "shifts of the vibrations at Γ with pressure", "method": {"name": "harmonic modes at Γ, from force constants by displacements in r²SCAN, in cells with 2% less and more volume, with the shape and atoms relaxed, in the same magnetic order", "program": "The DFT code, with our own scripts for the modes and their slopes", "known_error": "We haven't tested a magnet's slopes against measurement, but in 14 insulators without moments, half of 62 measured slopes, all under 10 cm⁻¹ per GPa, were met within 0.4."}, "notes": ["A Grüneisen parameter is −d ln ν/d ln V, and a slope is that times the frequency over the bulk modulus, both at zero pressure and 0 K.", "Under 50 cm⁻¹ neither a Grüneisen parameter nor a slope counts as a value, since a small error in the forces can change them much.", "In our tests, two codes' Grüneisen parameters differed by up to 0.15 for lines above 170 cm⁻¹, and mostly by up to 0.4 for those from 90 to 150, and none under 90 was compared. For a line near 90 cm⁻¹ that pressure softens fast, they were −5.9 and −4.4.", "Polar modes are taken at their transverse frequencies.", "The magnetic order lowers the symmetry, and so splits some lines. Their means are given.", "The cell's angles change too, so the axes' changes needn't add up to the volume's.", "The vibrations are calculated without spin–orbit coupling, which can shift them with such heavy atoms.", "The remaining notes are on the crystal's structure and ground state.", "r²SCAN can choose the wrong magnetic order, or give one to a crystal that really has none."], "caution": "The crystal's structure or ground state is in some doubt; see the notes after the results.", "values": {"highest_mode_slope_cm-1_per_GPa": 6.1, "highest_mode_gruneisen_parameter": 1.15, "least_gruneisen_parameter_of_modes_from_50_cm-1": 0.31, "modes": [{"frequency_cm-1": 48, "symmetry": "Ag", "allowed_in": "Raman", "gruneisen_parameter": null, "slope_cm-1_per_GPa": null, "kinetic_energy_and_motion": "Gd 64%, Bi 33%"}, {"frequency_cm-1": 59, "symmetry": "Bg", "allowed_in": "Raman", "gruneisen_parameter": 2.3, "slope_cm-1_per_GPa": 1.4, "kinetic_energy_and_motion": "Bi 81%, Gd 17%"}, {"frequency_cm-1": 72, "symmetry": "Au", "allowed_in": "infrared", "gruneisen_parameter": 1.1, "slope_cm-1_per_GPa": 0.8, "kinetic_energy_and_motion": "Gd 95%"}, {"frequency_cm-1": 73, "symmetry": "Ag", "allowed_in": "Raman", "gruneisen_parameter": 1.1, "slope_cm-1_per_GPa": 0.8, "kinetic_energy_and_motion": "Gd 52%, Bi 46%"}, {"frequency_cm-1": 74, "symmetry": "Bu", "allowed_in": "infrared", "gruneisen_parameter": 1.4, "slope_cm-1_per_GPa": 1.1, "kinetic_energy_and_motion": "Gd 94%"}, {"frequency_cm-1": 78, "symmetry": "Au", "allowed_in": "infrared", "gruneisen_parameter": 2.8, "slope_cm-1_per_GPa": 2.3, "kinetic_energy_and_motion": "Bi 70%, Gd 29%"}, {"frequency_cm-1": 82, "symmetry": "Bg", "allowed_in": "Raman", "gruneisen_parameter": 1.3, "slope_cm-1_per_GPa": 1.1, "kinetic_energy_and_motion": "Gd 80%, Bi 17%"}, {"frequency_cm-1": 86, "symmetry": "Bu", "allowed_in": "infrared", "gruneisen_parameter": 2.3, "slope_cm-1_per_GPa": 2.0, "kinetic_energy_and_motion": "Bi 65%, Gd 33%"}, {"frequency_cm-1": 88, "symmetry": "Ag", "allowed_in": "Raman", "gruneisen_parameter": 2.6, "slope_cm-1_per_GPa": 2.4, "kinetic_energy_and_motion": "Bi 50%, Gd 49%"}, {"frequency_cm-1": 90, "symmetry": "Bu", "allowed_in": "infrared", "gruneisen_parameter": 1.9, "slope_cm-1_per_GPa": 1.8, "kinetic_energy_and_motion": "Bi 54%, Gd 40%"}, {"frequency_cm-1": 99, "symmetry": "Ag", "allowed_in": "Raman", "gruneisen_parameter": 1.6, "slope_cm-1_per_GPa": 1.7, "kinetic_energy_and_motion": "Gd 58%, Bi 39%"}, {"frequency_cm-1": 103, "symmetry": "Au", "allowed_in": "infrared", "gruneisen_parameter": 1.0, "slope_cm-1_per_GPa": 1.1, "kinetic_energy_and_motion": "Gd 97%"}, {"frequency_cm-1": 107, "symmetry": "Bg", "allowed_in": "Raman", "gruneisen_parameter": 1.0, "slope_cm-1_per_GPa": 1.2, "kinetic_energy_and_motion": "Gd 96%"}, {"frequency_cm-1": 109, "symmetry": "Ag", "allowed_in": "Raman", "gruneisen_parameter": 2.1, "slope_cm-1_per_GPa": 2.5, "kinetic_energy_and_motion": "Gd 80%"}, {"frequency_cm-1": 114, "symmetry": "Bg", "allowed_in": "Raman", "gruneisen_parameter": 1.1, "slope_cm-1_per_GPa": 1.3, "kinetic_energy_and_motion": "Gd 99%"}, {"frequency_cm-1": 120, "symmetry": "Bu", "allowed_in": "infrared", "gruneisen_parameter": 1.3, "slope_cm-1_per_GPa": 1.6, "kinetic_energy_and_motion": "Gd 80%"}, {"frequency_cm-1": 127, "symmetry": "Ag", "allowed_in": "Raman", "gruneisen_parameter": 1.4, "slope_cm-1_per_GPa": 1.9, "kinetic_energy_and_motion": "Gd 78%"}, {"frequency_cm-1": 127, "symmetry": "Bu", "allowed_in": "infrared", "gruneisen_parameter": 2.5, "slope_cm-1_per_GPa": 3.3, "kinetic_energy_and_motion": "Gd 83%"}, {"frequency_cm-1": 149, "symmetry": "Bu", "allowed_in": "infrared", "gruneisen_parameter": 0.8, "slope_cm-1_per_GPa": 1.3, "kinetic_energy_and_motion": "Gd 78%, O 22%"}, {"frequency_cm-1": 152, "symmetry": "Ag", "allowed_in": "Raman", "gruneisen_parameter": 1.9, "slope_cm-1_per_GPa": 3.0, "kinetic_energy_and_motion": "Gd 78%, O 21%"}, {"frequency_cm-1": 168, "symmetry": "Ag", "allowed_in": "Raman", "gruneisen_parameter": 1.1, "slope_cm-1_per_GPa": 1.8, "kinetic_energy_and_motion": "Gd 95%"}, {"frequency_cm-1": 221, "symmetry": "Bu", "allowed_in": "infrared", "gruneisen_parameter": 0.95, "slope_cm-1_per_GPa": 2.2, "kinetic_energy_and_motion": "O 65%, Gd 34%"}, {"frequency_cm-1": 231, "symmetry": "Bu", "allowed_in": "infrared", "gruneisen_parameter": 0.97, "slope_cm-1_per_GPa": 2.3, "kinetic_energy_and_motion": "O 83%, Gd 17%; stretches Gd–O"}, {"frequency_cm-1": 247, "symmetry": "Ag", "allowed_in": "Raman", "gruneisen_parameter": 0.41, "slope_cm-1_per_GPa": 1.1, "kinetic_energy_and_motion": "O 67%, Gd 32%"}, {"frequency_cm-1": 299, "symmetry": "Ag", "allowed_in": "Raman", "gruneisen_parameter": 0.31, "slope_cm-1_per_GPa": 1.0, "kinetic_energy_and_motion": "O 94%; stretches Gd–O"}, {"frequency_cm-1": 332, "symmetry": "Au", "allowed_in": "infrared", "gruneisen_parameter": 1.91, "slope_cm-1_per_GPa": 6.6, "kinetic_energy_and_motion": "O 93%; stretches Gd–O"}, {"frequency_cm-1": 350, "symmetry": "Au", "allowed_in": "infrared", "gruneisen_parameter": 1.72, "slope_cm-1_per_GPa": 6.3, "kinetic_energy_and_motion": "O 95%; stretches Gd–O"}, {"frequency_cm-1": 352, "symmetry": "Ag", "allowed_in": "Raman", "gruneisen_parameter": 1.05, "slope_cm-1_per_GPa": 3.9, "kinetic_energy_and_motion": "O 98%; stretches Gd–O"}, {"frequency_cm-1": 359, "symmetry": "Bg", "allowed_in": "Raman", "gruneisen_parameter": 1.6, "slope_cm-1_per_GPa": 6.0, "kinetic_energy_and_motion": "O 98%; stretches Gd–O"}, {"frequency_cm-1": 364, "symmetry": "Bg", "allowed_in": "Raman", "gruneisen_parameter": 2.11, "slope_cm-1_per_GPa": 8.0, "kinetic_energy_and_motion": "O 96%; stretches Gd–O"}, {"frequency_cm-1": 367, "symmetry": "Bu", "allowed_in": "infrared", "gruneisen_parameter": 1.57, "slope_cm-1_per_GPa": 6.0, "kinetic_energy_and_motion": "O 96%; stretches Gd–O"}, {"frequency_cm-1": 384, "symmetry": "Ag", "allowed_in": "Raman", "gruneisen_parameter": 1.66, "slope_cm-1_per_GPa": 6.6, "kinetic_energy_and_motion": "O 98%; stretches Gd–O"}, {"frequency_cm-1": 385, "symmetry": "Au", "allowed_in": "infrared", "gruneisen_parameter": 1.7, "slope_cm-1_per_GPa": 6.8, "kinetic_energy_and_motion": "O 98%; stretches Gd–O"}, {"frequency_cm-1": 391, "symmetry": "Bu", "allowed_in": "infrared", "gruneisen_parameter": 0.93, "slope_cm-1_per_GPa": 3.8, "kinetic_energy_and_motion": "O 95%; stretches Gd–O"}, {"frequency_cm-1": 437, "symmetry": "Bg", "allowed_in": "Raman", "gruneisen_parameter": 1.14, "slope_cm-1_per_GPa": 5.2, "kinetic_energy_and_motion": "O 99%; stretches Gd–O"}, {"frequency_cm-1": 447, "symmetry": "Bu", "allowed_in": "infrared", "gruneisen_parameter": 1.47, "slope_cm-1_per_GPa": 6.9, "kinetic_energy_and_motion": "O 99%; stretches Gd–O"}, {"frequency_cm-1": 450, "symmetry": "Ag", "allowed_in": "Raman", "gruneisen_parameter": 1.53, "slope_cm-1_per_GPa": 7.1, "kinetic_energy_and_motion": "O 96%; stretches Gd–O"}, {"frequency_cm-1": 496, "symmetry": "Bu", "allowed_in": "infrared", "gruneisen_parameter": 1.18, "slope_cm-1_per_GPa": 6.1, "kinetic_energy_and_motion": "O 97%; stretches Gd–O"}, {"frequency_cm-1": 511, "symmetry": "Ag", "allowed_in": "Raman", "gruneisen_parameter": 1.15, "slope_cm-1_per_GPa": 6.1, "kinetic_energy_and_motion": "O 99%; stretches Gd–O"}], "bulk_modulus_GPa": 96, "percent_change_of_axes_for_1_percent_of_volume": {"a": 0.39, "b": 0.19, "c": 0.41}}, "structure": {"cell": {"a": 13.318, "b": 3.954, "c": 11.894, "beta": 118.65}, "sites": [["Gd", "4i", 0.1212, 0, 0.4404], ["Gd", "4i", 0.1292, 0, 0.9024], ["Gd", "4i", 0.3472, 0, 0.7953], ["Bi", "4i", 0.3797, 0, 0.3194], ["O", "4i", 0.0625, 0, 0.1957], ["O", "4i", 0.3105, 0, 0.5912], ["O", "4i", 0.3391, 0, 0.9874]], "relaxed_in": "r²SCAN", "starting_structure": "a calculated one from the Materials Project"}, "ground_state": {"method": "r²SCAN", "program": "dft", "energy_above_hull_meV_per_atom": 8, "magnetic_order": "antiferromagnetic"}, "notes_on_the_results": {"notes": ["A separate calculation of its harmonic spectrum, by frozen waves, found no imaginary mode at its own wavevectors.", "The remaining notes are on the crystal's structure and ground state.", "The ground state's band edges weren't searched for again with spin–orbit coupling, so its gap with that may be too wide.", "At its size, the gap in r²SCAN is typically 20 to 40% too narrow, by our tests, and can be under half the real one."]}, "run_times": {"this_property": ["r²SCAN relaxation in a fixed cell, 9 runs (28 atoms, 90 k-points, spin-polarised): from 75 s (3 steps) to 2.6 min (5 steps) on 16 vCPUs (AMD EPYC), summing to 18 min.", "r²SCAN finite-difference Γ-point phonons with their ground state, 3 runs (28 atoms, 90 k-points, spin-polarised): 3.1 to 3.8 h each on 16 vCPUs (AMD EPYC), summing to 9.9 h.", "Together these used 164 vCPU-hours."]}}